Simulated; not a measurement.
{"formula": "Pb5(PO4)3Cl", "space_group": "P6_3/m", "property": "surface energy and band edges", "of": {"face": "(1 0 -1 2)", "termination": "O (out of Pb2O), with O (out of Pb2O2) at 0.37 Å, O at 0.62 Å, half a plane of Pb2P2O2 at 0.92 Å, Pb2O (out of Pb2O2) at 1.36 Å, 2 Pb (out of Pb2O) at 1.70 Å and O at 1.85 Å beneath it as cut"}, "method": {"name": "r²SCAN on a slab, with HSE06 for the band edges that are marked so", "program": "dft", "known_error": "In our tests on ten faces, ionisation energies were on average 0.4 eV off in HSE06 and 0.8 in r²SCAN, and up to 1.1 and 1.7 too low (MgO), and seven faces' affinities 0.3 and 0.4 eV off on average, and up to 0.9 and 1.2; the surface energy is untested."}, "notes": ["The cut isn't flat, but goes round some atoms.", "The cut breaks 15.8 Pb–O (2.59 to 2.88 Å) and 3.2 Pb–Cl (3.12 Å) bonds per nm², for the two new faces together.", "The slab is bare and stoichiometric. A learned potential (PET-OMat) chose its cut and starting positions, from which r²SCAN relaxed it, with its middle held. A reconstruction may have been missed.", "The remaining notes are on the crystal's structure and ground state.", "The gap in r²SCAN is typically 20 to 30% too narrow, by our tests.", "With spin–orbit coupling a gap in r²SCAN is usually too narrow, so it needn't be nearer the real one than the gap without."], "caution": "The crystal's structure or ground state is in some doubt; see the notes after the results.", "values": {"surface_energy_J_per_m2": 0.41, "ionisation_energy_eV": 6.56, "electron_affinity_eV": 2.73, "ionisation_energy_hse06_eV": 7.07, "electron_affinity_hse06_eV": 2.49, "gap_at_face_eV": 3.83, "tensile_surface_stress_averaged_over_directions_N_per_m": 0.3, "outer_atoms_move_out_from_slab_middle_A": {"O": -0.12}}, "structure": {"cell": {"a": 10.041, "c": 7.312}, "sites": [["Pb", "4f", "1/3", "2/3", 0.0053], ["Pb", "6h", 0.257, 0.0108, 0.25], ["P", "6h", 0.4108, 0.3778, 0.25], ["O", "6h", 0.1417, 0.6549, 0.25], ["O", "6h", 0.5279, 0.1186, 0.25], ["O", "12i", 0.0889, 0.3612, 0.5798], ["Cl", "2b", 0, 0, 0]], "relaxed_in": "r²SCAN", "starting_structure": "a measured one from the Crystallography Open Database", "slab": {"atoms": 252, "thickness_A": 20.2, "surface_cell": {"a": 10.04, "b": 18.87, "gamma": 90.0}}}, "ground_state": {"method": "r²SCAN", "program": "dft", "energy_above_hull_meV_per_atom": 0, "magnetic_order": "none"}, "notes_on_the_results": {"notes": ["The values leave out spin–orbit coupling, which takes the crystal's gap from 3.83 to 3.41 eV, and can move both band edges.", "Another cut of this face gives 0.33 J/m².", "The remaining notes are on the crystal's structure and ground state.", "The ground state's band edges weren't searched for again with spin–orbit coupling, so its gap with that may be too wide."]}, "run_times": {"this_property": ["The learned potential PET-OMat, first guess at the structure, which DFT may not use (42 atoms): 14 s on 4 vCPUs (Intel Xeon).", "The learned potential PET-OMat, screening and relaxations of candidate slabs, 8 runs: from 11 s (at most 128 atoms) to 16 min (at most 200 atoms, 6 faces) on 16 vCPUs, summing to 44 min.", "r²SCAN single point, 17 runs: from 22 s (42 atoms, 324 k-points) to 4.6 min (168 atoms, 4 k-points, cell with vacuum) on 16 vCPUs, summing to 31 min.", "r²SCAN single point, 4 runs (42 atoms): from 40 s (16 k-points) to 1.9 min (32 k-points) on 4 vCPUs (Intel Xeon), summing to 4.2 min.", "r²SCAN relaxation in a fixed cell, 7 runs (cell with vacuum): from 87 s (126 atoms, 6 k-points, 9 steps) to 3.0 min (252 atoms, 2 k-points, 10 steps) on 16 vCPUs, summing to 16 min.", "r²SCAN single point with band energies, 3 runs (cell with vacuum): from 2.7 min (126 atoms, 6 k-points, bands at 14 k-points) to 8.8 min (252 atoms, 4 k-points, bands at 10 k-points) on 16 vCPUs (Intel Xeon), summing to 20 min.", "r²SCAN single point with band energies (42 atoms, 12 k-points, bands at 1 k-point): 16 s on 4 vCPUs (Intel Xeon).", "HSE06 single point with band energies (42 atoms, 12 k-points, bands at 2 k-points): 45 s on 16 vCPUs (AMD EPYC).", "HSE06 single point, 3 runs (cell with vacuum): from 93 s (84 atoms, 4 k-points) to 12 min (168 atoms, 2 k-points) on 16 vCPUs, summing to 23 min.", "Together these used 36 vCPU-hours.", "These runs were for 6 cuts of its faces together."]}}